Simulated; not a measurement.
{"formula": "Cs2BiBr5", "space_group": "Pnma", "property": "Bader charges", "method": {"name": "r²SCAN+rVV10, with Bader's analysis of the density", "program": "our DFT code", "known_error": "In our tests on over 100 crystals, our DFT code's and VASP's mean charges of an element differed by 0.01 e in the median, and by about 0.3 e at most, in perchlorates, where our DFT code's match a calculation with all the electrons."}, "notes": ["Sites are numbered by element in the order of the structure's list, and are given only where an element's atoms differ by 0.05 e or more.", "A Bader charge is not an oxidation state: in a salt it's usually smaller, and in an alloy it also counts how the atoms share the space.", "Our own script averages the atoms' charges, and gives any maximum of the density on a bond between two like atoms of a non-metal or metalloid to those atoms.", "The values leave out spin–orbit coupling.", "The remaining notes are on the crystal's structure and ground state.", "Without spin–orbit coupling, the gap in r²SCAN+rVV10 of a compound of Pb, Bi or Po can be far wider than the real one, as it is in PbTe and Bi₂Te₃.", "With spin–orbit coupling a gap in r²SCAN+rVV10 is usually too narrow, so it needn't be nearer the real one than the gap without."], "caution": "The crystal's structure or ground state is in some doubt; see the notes after the results.", "structure": {"cell": {"a": 13.852, "b": 9.612, "c": 8.883}, "sites": [["Cs", "8d", 0.1668, 0.0106, 0.0849], ["Bi", "4c", 0.0004, 0.25, 0.5538], ["Br", "4c", 0.0169, 0.25, 0.8939], ["Br", "4c", 0.1863, 0.25, 0.4062], ["Br", "4c", 0.3019, 0.25, 0.8644], ["Br", "8d", 0.0594, 0.552, 0.6711]], "relaxed_in": "r²SCAN+rVV10", "starting_structure": "a calculated one from the Alexandria database"}, "values": {"mean_charges_e": {"Cs": 0.84, "Bi": 1.54, "Br": -0.64}, "charges_of_unlike_sites_e": {"Br1": -0.7, "Br2": -0.68, "Br3": -0.65, "Br4": -0.59}, "mean_basin_volumes_Å3": {"Cs": 37.6, "Bi": 22.4, "Br": 39.6}}, "ground_state": {"method": "r²SCAN+rVV10", "program": "our DFT code", "energy_above_hull_meV_per_atom": 25, "magnetic_order": "none"}, "notes_on_the_results": {"notes": ["The remaining notes are on the crystal's structure and ground state.", "The ground state's band edges weren't searched for again with spin–orbit coupling, so its gap with that may be too wide."]}, "run_times": {"this_property": ["Our DFT code, r²SCAN+rVV10 single point with Bader charges (32 atoms, 36 k-points): 42 s on 16 vCPUs (Intel Xeon)."]}}